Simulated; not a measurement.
{"material": "Co(0001) on TiSi₂(010) (C49 structure)", "family": "metal films on ceramics with which they would react", "design": {"metal": "Co(0001)", "substrate": "C49-TiSi2(010)"}, "interface": "Co(0001) on TiSi₂(010) (C49 structure)", "metal_structure": "hcp", "model": "A clean film on a clean face, at 0 K. It is strained to a common cell with at least six of its atoms to a layer, and never to a smaller one or a multiple of that, even where the two lattices match, so it usually meets the face at many different sites. The work of adhesion is the work to part them, or twice the metal's surface energy if that is less. The contact angle follows from it by the Young–Dupré equation.", "method": "r²SCAN+rVV10 with PAW at 450 eV, in the DFT code. The learned potential PET-MAD searched for the face's reconstruction and the film's placing, and DFT relaxed the lowest that it found, with the ceramic's lower half held and the film's outer layers rigid. There is no dipole correction. Each material's crystal and surface energy, and an insulator's band edges, were calculated once beforehand, and aren't among this design's timed runs.", "check_against_measurements": {"summary": "This method failed its check. On 45 pairs that would react, changes in the work of adhesion were 1.3 J/m² from those of liquid drops, mostly read at second hand, where 0.45 was allowed and predicting none gives 0.94. Under half of the large changes had the right sign. The drops' works were divided by 0.78, for temperature. A real drop lies on the products of its reaction, while this film lies on the unreacted crystal. The angle was not scored, and the height and any barrier are unchecked.", "properties": {}}, "warnings": ["The pair was screened for reactions by a potential with no spin, which can miss this metal's."], "work_of_adhesion_J_per_m2": 3.83, "work_to_part_J_per_m2": 3.83, "work_to_part_before_sides_relax_J_per_m2": 4.14, "work_to_part_by_PET_MAD_J_per_m2": 4.61, "given_back_as_sides_relax_J_per_m2": {"film": 0.17, "ceramic": 0.14}, "contact_angle_degrees": 60, "metal_surface_energy_J_per_m2": 2.55, "ceramic_surface_energy_mean_of_both_faces_J_per_m2": 2.02, "first_layer_above_highest_ceramic_atom_angstrom": 1.8, "first_layer_to_nearest_ceramic_atom": {"Co–Si": {"least_angstrom": 2.2, "mean_angstrom": 2.35, "film_atoms": 12, "film_atoms_near_the_least": 11, "near_means_within_angstrom": 0.35}, "Co–Ti": {"least_angstrom": 2.63, "mean_angstrom": 2.87, "film_atoms": 12, "film_atoms_near_the_least": 8, "near_means_within_angstrom": 0.35}}, "in_the_top_angstrom_of_a_cell_of_the_bare_face": "1 Si and 1 Ti", "area_angstrom2": 62.7, "film_principal_strains": [0.0171, -0.023], "angle_as_laid_between_film_shortest_in_plane_bond_and_face_shortest_repeat_degrees": 14.2, "k_mesh": [5, 2, 1], "crystals": ["TiSi₂ is indexed in Cmcm, with a = 3.521 Å, b = 13.469 Å, c = 3.562 Å, as DFT relaxed it. It started from the Materials Project's entry mp-1077503, which PET-MAD relaxed first."], "structure_relaxed_by_PET_MAD": {"cell_angstrom": [[3.521, 3.562, 0.0], [-10.564, 7.125, 0.0], [0.0, 0.0, 30.415]], "elements": ["Si", "Si", "Si", "Si", "Si", "Ti", "Ti", "Ti", "Ti", "Ti", "Si", "Si", "Si", "Si", "Si", "Si", "Si", "Si", "Si", "Si", "Ti", "Ti", "Ti", "Ti", "Ti", "Si", "Si", "Si", "Si", "Si", "Si", "Si", "Si", "Si", "Si", "Ti", "Ti", "Ti", "Ti", "Ti", "Si", "Si", "Si", "Si", "Si", "Si", "Si", "Si", "Si", "Si", "Ti", "Ti", "Ti", "Ti", "Ti", "Si", "Si", "Si", "Si", "Si", "Co", "Co", "Co", "Co", "Co", "Co", "Co", "Co", "Co", "Co", "Co", "Co", "Co", "Co", "Co", "Co", "Co", "Co", "Co", "Co", "Co", "Co", "Co", "Co", "Co", "Co", "Co", "Co", "Co", "Co", "Co", "Co", "Co", "Co", "Co", "Co", "Co", "Co", "Co", "Co", "Co", "Co", "Co", "Co", "Co", "Co", "Co", "Co"], "positions_angstrom": [[-7.048, 8.01, 5.5], [-3.527, 4.448, 5.5], [-3.527, 8.01, 5.5], [-0.005, 0.886, 5.5], [-0.005, 4.448, 5.5], [-8.808, 6.23, 5.985], [-1.765, 6.23, 5.985], [-5.286, 6.23, 5.985], [1.756, 2.667, 5.985], [-1.765, 2.667, 5.985], [-5.285, 8.013, 7.952], [-1.764, 4.451, 7.952], [-5.285, 4.451, 7.952], [-8.806, 8.013, 7.952], [1.758, 4.451, 7.952], [-7.046, 9.795, 7.958], [-3.524, 6.232, 7.958], [-7.046, 6.232, 7.958], [-0.003, 2.67, 7.958], [-3.524, 2.67, 7.958], [-7.044, 8.015, 9.954], [-3.522, 4.452, 9.954], [-3.522, 8.015, 9.954], [-0.001, 0.89, 9.954], [-0.001, 4.452, 9.954], [-8.804, 6.234, 10.545], [-1.761, 6.234, 10.545], [-5.282, 6.234, 10.545], [1.761, 2.672, 10.545], [-1.761, 2.672, 10.545], [-5.265, 8.028, 12.135], [-1.775, 4.442, 12.128], [-5.309, 4.442, 12.138], [-8.808, 8.014, 12.139], [1.792, 4.463, 12.138], [-7.051, 9.779, 12.762], [-3.555, 6.205, 12.734], [-7.015, 6.27, 12.76], [0.038, 2.71, 12.749], [-3.539, 2.645, 12.721], [-7.023, 8.034, 14.842], [-3.604, 4.388, 14.695], [-3.506, 8.012, 14.663], [0.026, 0.918, 14.667], [0.03, 4.484, 14.779], [-8.79, 6.259, 14.677], [-1.821, 6.147, 14.694], [-5.268, 6.253, 14.829], [1.778, 2.697, 14.863], [-1.754, 2.709, 14.657], [-5.019, 8.348, 16.761], [-1.94, 4.336, 16.686], [-5.41, 4.196, 16.697], [-9.004, 7.768, 16.781], [2.026, 4.772, 16.72], [-7.37, 9.64, 17.301], [-3.77, 6.06, 17.214], [-6.625, 6.437, 17.231], [0.247, 3.022, 17.244], [-3.655, 2.466, 17.276], [-12.344, 16.203, 18.95], [-10.009, 15.599, 19.033], [-14.092, 14.484, 18.983], [-11.795, 13.855, 19.074], [-9.304, 13.266, 18.983], [-7.063, 12.494, 19.038], [-4.696, 12.012, 19.073], [-7.63, 15.044, 18.954], [-8.8, 10.782, 18.952], [-6.391, 10.258, 19.147], [-14.75, 16.759, 19.094], [-12.968, 18.545, 18.993], [-13.697, 15.793, 20.977], [-11.36, 15.186, 20.971], [-11.942, 17.567, 20.956], [-13.131, 13.401, 20.971], [-10.743, 12.814, 20.962], [-8.431, 12.201, 20.964], [-6.066, 11.638, 21.024], [-8.983, 14.601, 20.965], [-6.664, 13.989, 20.949], [-7.836, 9.851, 21.0], [-16.069, 16.338, 21.023], [-14.299, 18.143, 21.001], [-12.343, 16.192, 22.911], [-9.995, 15.598, 22.911], [-14.104, 14.41, 22.911], [-11.756, 13.816, 22.911], [-9.408, 13.223, 22.911], [-7.061, 12.629, 22.911], [-4.713, 12.035, 22.911], [-7.648, 15.004, 22.911], [-8.822, 10.848, 22.911], [-6.474, 10.254, 22.911], [-14.691, 16.785, 22.911], [-12.93, 18.566, 22.911], [-13.712, 15.796, 24.915], [-11.365, 15.202, 24.915], [-11.952, 17.577, 24.915], [-13.126, 13.421, 24.915], [-10.778, 12.827, 24.915], [-8.43, 12.233, 24.915], [-6.083, 11.64, 24.915], [-9.017, 14.608, 24.915], [-6.67, 14.014, 24.915], [-7.844, 9.858, 24.915], [-16.06, 16.389, 24.915], [-14.299, 18.171, 24.915]]}, "structure_relaxed_by_DFT": {"cell_angstrom": [[3.521, 3.562, 0.0], [-10.564, 7.125, 0.0], [0.0, 0.0, 30.415]], "elements": ["Si", "Si", "Si", "Si", "Si", "Ti", "Ti", "Ti", "Ti", "Ti", "Si", "Si", "Si", "Si", "Si", "Si", "Si", "Si", "Si", "Si", "Ti", "Ti", "Ti", "Ti", "Ti", "Si", "Si", "Si", "Si", "Si", "Si", "Si", "Si", "Si", "Si", "Ti", "Ti", "Ti", "Ti", "Ti", "Si", "Si", "Si", "Si", "Si", "Si", "Si", "Si", "Si", "Si", "Ti", "Ti", "Ti", "Ti", "Ti", "Si", "Si", "Si", "Si", "Si", "Co", "Co", "Co", "Co", "Co", "Co", "Co", "Co", "Co", "Co", "Co", "Co", "Co", "Co", "Co", "Co", "Co", "Co", "Co", "Co", "Co", "Co", "Co", "Co", "Co", "Co", "Co", "Co", "Co", "Co", "Co", "Co", "Co", "Co", "Co", "Co", "Co", "Co", "Co", "Co", "Co", "Co", "Co", "Co", "Co", "Co", "Co", "Co"], "positions_angstrom": [[-7.048, 8.01, 5.5], [-3.527, 4.448, 5.5], [-3.527, 8.01, 5.5], [-0.005, 0.886, 5.5], [-0.005, 4.448, 5.5], [-8.808, 6.23, 5.985], [-1.765, 6.23, 5.985], [-5.286, 6.23, 5.985], [1.756, 2.667, 5.985], [-1.765, 2.667, 5.985], [-5.285, 8.013, 7.952], [-1.764, 4.451, 7.952], [-5.285, 4.451, 7.952], [-8.806, 8.013, 7.952], [1.758, 4.451, 7.952], [-7.046, 9.795, 7.958], [-3.524, 6.232, 7.958], [-7.046, 6.232, 7.958], [-0.003, 2.67, 7.958], [-3.524, 2.67, 7.958], [-7.044, 8.015, 9.954], [-3.522, 4.452, 9.954], [-3.522, 8.015, 9.954], [-0.001, 0.89, 9.954], [-0.001, 4.452, 9.954], [-8.804, 6.234, 10.545], [-1.761, 6.234, 10.545], [-5.282, 6.234, 10.545], [1.761, 2.672, 10.545], [-1.761, 2.672, 10.545], [-5.28, 8.02, 12.136], [-1.758, 4.452, 12.13], [-5.282, 4.456, 12.132], [-8.802, 8.012, 12.137], [1.767, 4.451, 12.134], [-7.043, 9.788, 12.72], [-3.522, 6.238, 12.686], [-7.038, 6.245, 12.718], [0.009, 2.67, 12.699], [-3.519, 2.669, 12.677], [-7.038, 8.012, 14.777], [-3.517, 4.44, 14.676], [-3.506, 8.025, 14.693], [-0.004, 0.884, 14.708], [0.005, 4.469, 14.692], [-8.801, 6.235, 14.724], [-1.764, 6.232, 14.683], [-5.254, 6.244, 14.737], [1.748, 2.662, 14.76], [-1.751, 2.676, 14.688], [-5.147, 8.091, 16.71], [-1.773, 4.456, 16.618], [-5.273, 4.398, 16.64], [-8.916, 7.916, 16.741], [1.779, 4.531, 16.661], [-7.216, 9.676, 17.388], [-3.515, 6.155, 17.297], [-6.837, 6.31, 17.323], [0.002, 2.799, 17.301], [-3.532, 2.672, 17.28], [-12.336, 16.236, 19.08], [-10.05, 15.45, 19.104], [-14.118, 14.477, 19.191], [-11.869, 13.721, 19.129], [-9.285, 13.166, 19.134], [-7.05, 12.437, 19.248], [-4.694, 11.992, 19.264], [-7.553, 14.992, 19.068], [-8.811, 10.69, 19.142], [-6.403, 10.222, 19.353], [-14.794, 16.711, 19.303], [-13.04, 18.509, 19.187], [-13.656, 15.705, 21.162], [-11.367, 15.094, 21.1], [-11.924, 17.478, 21.133], [-13.132, 13.296, 21.114], [-10.751, 12.754, 21.085], [-8.441, 12.11, 21.155], [-6.041, 11.558, 21.241], [-8.988, 14.528, 21.104], [-6.68, 13.912, 21.124], [-7.826, 9.768, 21.207], [-16.047, 16.235, 21.235], [-14.281, 18.051, 21.211], [-12.361, 16.148, 23.213], [-10.014, 15.555, 23.213], [-14.122, 14.367, 23.213], [-11.774, 13.773, 23.213], [-9.427, 13.18, 23.213], [-7.079, 12.586, 23.213], [-4.732, 11.992, 23.213], [-7.666, 14.961, 23.213], [-8.84, 10.805, 23.213], [-6.492, 10.211, 23.213], [-14.709, 16.742, 23.213], [-12.948, 18.523, 23.213], [-13.731, 15.752, 25.216], [-11.383, 15.159, 25.216], [-11.97, 17.534, 25.216], [-13.144, 13.378, 25.216], [-10.796, 12.784, 25.216], [-8.449, 12.19, 25.216], [-6.101, 11.596, 25.216], [-9.036, 14.565, 25.216], [-6.688, 13.971, 25.216], [-7.862, 9.815, 25.216], [-16.078, 16.346, 25.216], [-14.318, 18.128, 25.216]]}, "notes_on_the_results": {"warnings": ["The ceramic's top, from which the height is taken, is at its highest Si, and 0.21 Å above the bare face's. Of the atoms in its outer 1 Å, 5 of 5 Si have risen by 0.11 to 0.21 Å. The rest have kept their heights within 0.1 Å.", "By PET-MAD's energies of known phases, these two would react, by 0.54 eV an atom. This is their contact before any new phase has grown."]}, "run_times": ["search of a film's placings with PET-MAD (108 atoms): 99 s on 16 vCPUs (AMD EPYC).", "r²SCAN+rVV10 relaxation of a slab (108 atoms): 899 s on 60 vCPUs (Intel Xeon).", "r²SCAN+rVV10 relaxation of a slab, 4 runs (48 to 60 atoms): 34 to 1,003 s each on 16 vCPUs (Intel Xeon)."]}